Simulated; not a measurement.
{"formula": "AgGaTeSe", "space_group": "Cc", "property": "point defect", "of": {"defect": "Se on Te's site"}, "method": {"name": "r²SCAN+rVV10 supercell at one k-point, searched from several starting structures in PBEsol, corrected for its size, and set against HSE06's band edges", "program": "VASP 6.6.1, with our DFT code for the band edges and the permittivity, and pydefect 0.10.1 for the correction", "known_error": "This sort of defect wasn't checked systematically, but donors' levels deeper than 0.1 eV were 0.4 eV from measured ones on average, and anion vacancies' 0.6 eV; formation energies were 0.5 eV off for Schottky and Frenkel pairs, nearly all in halides, and a like calculation of neutral oxygen vacancies was 0.8 eV off."}, "notes": ["Charges from +2 to −2 were calculated, in a supercell of 48 atoms whose images lie 11.2 Å apart. There, at one mean-value k-point, away from Γ, VASP relaxed 15 defect structures with PBEsol, and then, with r²SCAN+rVV10, the best at each charge that the defect held. A relaxation stops, often at its first step in the second functional, once it is predicted to gain under 4 meV more in the first or 8 meV in the second, and that gain is counted. One that runs out of steps may have up to 50 meV left. The size correction (after Kumagai and Oba) uses a static permittivity of 11.2 to 11.7 by axis.", "An electron that might trap itself beside it wasn't sought. Only the nearest neighbours are listed, so longer bonds may be left out.", "The remaining notes are on the crystal's structure and ground state.", "r²SCAN+rVV10 puts Cu's and Ag's filled d levels too high, so such a compound's gap is typically 0.6 to 1.1 eV too narrow, and can close."], "caution": "Some of these results are doubtful; see the notes after them.", "structure": {"cell": {"a": 8.706, "b": 8.704, "c": 7.113, "beta": 126.12}, "sites": [["Ag", "4a", 0, 0.135, 0], ["Ga", "4a", 0.0229, 0.3848, 0.4991], ["Te", "4a", 0.152, 0.1351, 0.7505], ["Se", "4a", 0.1268, 0.3899, 0.2485]], "relaxed_in": "r²SCAN+rVV10", "starting_structure": "a calculated one from the Open Quantum Materials Database"}, "values": {"host_band_gap_eV": 1.29, "stable_charges": [0], "transition_levels": [], "formation_energy_with_fermi_level_at_valence_band_top_eV": {"0": 0.04}, "formation_energy_with_fermi_level_in_mid_gap_eV": 0.04, "growth_for_these_energies": {"favours_the_defect": "most", "chemical_potentials_from_elements_at_0_K_eV": {"Se": -0.43, "Te": 0.0}, "in_equilibrium_with": ["the phases into which the crystal would decompose, in its place", "solid Ag₂Te from the Materials Project", "solid Ga₂Se₃ from the Materials Project", "solid AgGaTe₂ from the Materials Project"]}}, "ground_state": {"method": "r²SCAN+rVV10", "program": "our DFT code", "energy_above_hull_meV_per_atom": 12, "magnetic_order": "none"}, "notes_on_the_results": {"notes": ["Aligned by the mean electrostatic potential, HSE06's valence-band top lies 0.30 eV below r²SCAN+rVV10's, and its conduction-band bottom 0.24 eV above r²SCAN+rVV10's, whose gap is 0.75 eV with the supercell's settings. These values leave out spin–orbit coupling, which narrows the ground state's gap by 0.09 eV. Unless it is said below, a deep level stays put while those edges move, so its depth changes by that edge's shift.", "The defect is neutral at every Fermi level, with no level in the gap.", "At a charge of 0, it has 2 Ga at 2.46 Å and 2 Ag at 2.69 Å, where Te had 2 Ga at 2.61 Å and 2 Ag at 2.77 Å.", "These energies put the crystal 12 meV per atom above its competing phases of other formulas, which is within the functional's error, so it is taken as level with them, which narrows the chemical potentials' range or fixes them.", "With the Fermi level at the valence-band top, the formation energy is 4.68 eV at a charge of −2. By these runs that charge is never stable, and in a larger cell the defect may not keep it."]}, "run_times": {"this_property": ["Our DFT code, r²SCAN single point, 2 runs (8 atoms): 15 s (48 k-points) and 31 s (180 k-points) on 4 vCPUs (AMD EPYC).", "Our DFT code, r²SCAN single point with band energies (8 atoms, 5×5×5 k-mesh, bands at 171 k-points): 18 s on 16 vCPUs (AMD EPYC).", "Our DFT code, r²SCAN single point with band energies, 2 runs (8 atoms): 15 s (80 k-points, bands at 4 k-points) and 20 s (5×5×5 k-mesh, bands at 5 k-points) on 4 vCPUs (AMD EPYC).", "Our DFT code, HSE06 single point with band energies (8 atoms, 75 k-points, bands at 1 k-point): 1.8 min on 16 vCPUs (AMD EPYC).", "Our DFT code, HSE06 single point (8 atoms, 75 k-points): 94 s on 16 vCPUs (AMD EPYC).", "Our DFT code, r²SCAN DFPT Γ-point phonons, permittivity and Born charges with their ground state (8 atoms, 5×5×5 k-mesh, 294-point k-mesh for the density and further k-points of its own for the field's response): 3.2 min on 16 vCPUs (AMD EPYC).", "pydefect, finite-size charge corrections, 13 runs: 2 s each on 4 vCPUs, summing to 26 s.", "Its runs, timed or not, include those on the perfect crystal, and any on an element, but not those behind its hull of competing phases."]}}